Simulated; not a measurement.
{"formula": "CoRuRh2Ir4", "space_group": "P2/m", "property": "relaxed structure and formation energy", "method": {"name": "r²SCAN", "program": "our DFT code", "known_error": "On magnetic metals in our tests, it missed measured formation enthalpies by 0.08 eV per atom and volumes by 2% on average. Its competing phases and elements may have used any of our builds. Put on one zero, their energies agreed within 0.13 meV per atom in nine of ten, but about one magnetic run in fifty ended in another state."}, "notes": ["A learned potential took the relaxation's first steps, and DFT finished it. No distortion of lower symmetry was looked for, except any that an order of spins or orbitals brings, so the crystal may be unstable against one.", "The values with spin–orbit coupling rest on a further run, with no atom moved and the spins started along c. All the others leave it out. In our tests on six compounds, our DFT code and VASP differed by 0.01 eV per atom on average in the coupling's effect on the formation energy.", "The hull is built from a list of measured and predicted phases of these elements, in the same method. Most of those were relaxed by a learned potential and then loosely by DFT, which in a few left the potential's cell as it was.", "In our tests the cohesive energies of 22 transition metals missed by 0.4 eV per atom on average, and a compound carries its elements' errors in proportion.", "The states at the Fermi level are averaged over about 0.1 eV.", "A label such as Rh1 counts that element's sites, in the structure's order.", "Our list of phases has no other structure of this formula, so none was compared.", "r²SCAN puts the magnetic metals Cr, Fe and Co too low in energy beside many of their compounds, so one that has been made can seem unstable, most of all where that element is among its competing phases. In our tests, the formation energies of CoSb, Co₂P, Zr₂Co, HfCo₂, FeGe, FeSi and Cr₃Si lay about 0.1 to 0.2 eV per atom above measured ones, but those of Pt's alloys with Cr or Fe (CrPt₃, FePt, FePt₃ and Fe₃Pt) lay about as far below.", "r²SCAN can give a metal moments that are too large, or that the real one lacks, and can choose the wrong order."], "values": {"formation_energy_eV_per_atom": 0.01, "energy_above_hull_meV_per_atom": 45, "cohesive_energy_eV_per_atom": 6.29, "band_gap_eV": 0.0, "states_at_fermi_level_per_eV_per_atom": 1.02, "unenhanced_sommerfeld_coefficient_mJ_per_K2_per_mol_of_atoms": 2.4, "density_g_per_cm3": 17.25, "volume_Å3_per_atom": 13.65, "magnetic_order": "antiferromagnetic", "kind_of_order_is_decided_in_this_method": true, "net_moment_μB_per_formula_unit": 0.0, "formation_energy_with_spin_orbit_eV_per_atom": -0.001, "band_gap_with_spin_orbit_eV": 0.0, "states_at_fermi_level_with_spin_orbit_per_eV_per_atom": 1.01, "dimensions_of_bonding": 3, "is_polar": false, "nearest_neighbours_Å": {"Co–Ir": 2.64, "Ru–Ir": 2.64, "Rh–Rh": 2.68}, "neighbours": {"Co": "6 Ir at 2.64 Å, 4 Ru at 2.68 Å and 2 Co at 2.69 Å [cuboctahedron]", "Ru": "6 Ir at 2.64 Å, 4 Co at 2.68 Å and 2 Ru at 2.69 Å [cuboctahedron]", "Rh1": "6 Rh (4 at 2.68 and 2 at 2.69 Å) and 6 Ir at 2.72 Å [cuboctahedron]", "Rh2": "6 Rh (4 at 2.68 and 2 at 2.69 Å) and 6 Ir (2 at 2.72 and 4 at 2.73 Å) [cuboctahedron]", "Ir1": "1 Co at 2.64 Å, 2 Ru at 2.64 Å, 6 Ir (2 at 2.67 and 4 at 2.69 Å) and 3 Rh at 2.72 Å [cuboctahedron]", "Ir2": "2 Co at 2.64 Å, 1 Ru at 2.64 Å, 6 Ir (2 at 2.67 and 4 at 2.69 Å) and 3 Rh (1 at 2.72 and 2 at 2.73 Å) [cuboctahedron]"}, "lowest_mixture_of_other_formulas": [{"formula": "Rh4Ir5", "space_group": "I4/mmm", "share_of_atoms": 0.321, "formation_energy_eV_per_atom": -0.028, "structure_is_from": "OQMD"}, {"formula": "RuIr5", "space_group": "Cmmm", "share_of_atoms": 0.295, "formation_energy_eV_per_atom": -0.038, "structure_is_from": "Alexandria"}, {"formula": "Co7Rh6", "space_group": "R-3m", "share_of_atoms": 0.232, "formation_energy_eV_per_atom": -0.029, "structure_is_from": "our own calculations"}, {"formula": "RuIr", "space_group": "Pmma", "share_of_atoms": 0.152, "formation_energy_eV_per_atom": -0.052, "structure_is_from": "our own calculations"}], "energy_above_that_mixture_meV_per_atom": 45}, "structure": {"cell": {"a": 4.643, "b": 2.687, "c": 8.892, "beta": 100.09}, "sites": [["Co", "1a", 0, 0, 0], ["Ru", "1e", 0.5, 0.5, 0], ["Rh", "1f", 0, 0.5, 0.5], ["Rh", "1g", 0.5, 0, 0.5], ["Ir", "2m", 0.251, 0, 0.7553], ["Ir", "2n", 0.2466, 0.5, 0.2442]], "relaxed_in": "r²SCAN", "before_relaxation": {"source": "a calculated one from the Alexandria database", "space_group": "P2/m", "cell": {"a": 4.672, "b": 2.713, "c": 8.951, "beta": 100.1}, "sites": [["Co", "1a", 0, 0, 0], ["Ru", "1e", 0.5, 0.5, 0], ["Rh", "1f", 0, 0.5, 0.5], ["Rh", "1g", 0.5, 0, 0.5], ["Ir", "2m", 0.2509, 0, 0.7558], ["Ir", "2n", 0.2445, 0.5, 0.2423]]}}, "notes_on_the_results": {"notes": ["The formation energy is relative to ferromagnetic fcc Co (lower in r²SCAN than its usual form), hcp Ru, fcc Rh and fcc Ir."]}, "run_times": {"relaxation_and_ground_state": ["The learned potential PET-OMat, first guess at the structure, which DFT may not use (8 atoms): 10 s on 4 vCPUs (AMD EPYC).", "Our DFT code, r²SCAN single point (8 atoms, 80 k-points, spin-polarised): 33 s on 4 vCPUs (AMD EPYC).", "Our DFT code, r²SCAN relaxation, 3 runs (spin-polarised): from 20 s (8 atoms, 336 k-points, 5 steps) to 71 s (16 atoms, 432 k-points, 4 steps) on 16 vCPUs (AMD EPYC), summing to 1.9 min.", "Our DFT code, r²SCAN single point (8 atoms, 432 k-points, light settings): 16 s on 4 vCPUs (AMD EPYC).", "Our DFT code, r²SCAN single point, 21 runs (spin-polarised): from 13 s (8 atoms, 448 k-points, light settings) to 51 s (32 atoms, 112 k-points, light settings) on 16 vCPUs (AMD EPYC), summing to 8.6 min.", "Our DFT code, r²SCAN single point with band energies (16 atoms, 432 k-points, bands at 248 k-points, spin-polarised): 86 s on 16 vCPUs (AMD EPYC).", "Our DFT code, r²SCAN single point with density of states (16 atoms, 108 k-points, 864-point k-mesh for the density of states, spin-polarised): 51 s on 16 vCPUs (AMD EPYC).", "Our DFT code, r²SCAN+SOC single point with density of states (16 atoms, 108 k-points, 864-point k-mesh for the density of states): 2.7 min on 16 vCPUs (AMD EPYC).", "Together these used 4.2 vCPU-hours."]}}